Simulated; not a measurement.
{"formula": "Na4PdP2S8", "space_group": "P-1", "property": "Bader charges", "method": {"name": "r²SCAN, with Bader's analysis of the density", "program": "our DFT code", "known_error": "In our tests on over 100 crystals, our DFT code's and VASP's mean charges of an element differed by 0.01 e in the median, and by about 0.3 e at most, in perchlorates, where our DFT code's match a calculation with all the electrons."}, "notes": ["Sites are numbered by element in the order of the structure's list, and are given only where an element's atoms differ by 0.05 e or more.", "A Bader charge is not an oxidation state: in a salt it's usually smaller, and in an alloy it also counts how the atoms share the space.", "Our own script averages the atoms' charges, and gives any maximum of the density on a bond between two like atoms of a non-metal or metalloid to those atoms.", "The remaining notes are on the crystal's structure and ground state.", "The gap in r²SCAN is typically 20 to 30% too narrow, by our tests."], "structure": {"cell": {"a": 5.997, "b": 6.96, "c": 8.129, "alpha": 89.21, "beta": 87.77, "gamma": 88.42}, "sites": [["Na", "2i", 0.2514, 0.8288, 0.5532], ["Na", "2i", 0.2602, 0.398, 0.1379], ["Pd", "1a", 0, 0, 0], ["P", "2i", 0.1848, 0.2807, 0.7247], ["S", "2i", 0.1406, 0.7952, 0.2087], ["S", "2i", 0.2449, 0.5475, 0.8061], ["S", "2i", 0.2539, 0.2372, 0.4832], ["S", "2i", 0.3412, 0.0728, 0.8686]], "relaxed_in": "r²SCAN", "starting_structure": "a calculated one from the Open Quantum Materials Database"}, "values": {"mean_charges_e": {"Na": 0.88, "Pd": 0.33, "P": 1.58, "S": -0.88}, "charges_of_unlike_sites_e": {"S1": -0.73, "S2": -1.01, "S3": -1.08, "S4": -0.68}, "mean_basin_volumes_Å3": {"Na": 10.2, "Pd": 21.4, "P": 10.4, "S": 32.0}}, "ground_state": {"method": "r²SCAN", "program": "our DFT code", "energy_above_hull_meV_per_atom": 0, "magnetic_order": "none"}, "run_times": {"this_property": ["Our DFT code, r²SCAN single point with Bader charges (15 atoms, 120 k-points): 10 s on 16 vCPUs (AMD EPYC)."]}}